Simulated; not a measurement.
{"formula": "Sc2RuZn3", "space_group": "R-3m", "property": "electric field gradients and quadrupole couplings", "method": {"name": "r²SCAN", "program": "dft", "known_error": "In our tests on 74 crystals, 83 quadrupole couplings of various elements lay typically 10% from the measured ones, and within 25% four times in five, though small ones can be far off."}, "notes": ["The gradients are for atoms at rest. Vzz is the tensor's principal value of largest size. A coupling is the size of eQVzz/h, for the isotope's tabulated quadrupole moment Q (Stone, IAEA, INDC(NDS)-0833, 2021)."], "caution": "Some of these results are doubtful; see the notes after them.", "values": {"sites": {"Sc": {"Vzz_1e21_V_per_m2": 2.1, "asymmetry": 0.0, "Vzz_axis": "along c (towards a neighbouring Sc)", "isotope": "45Sc", "quadrupole_coupling_size_MHz": 11.2, "highest_NQR_line_MHz": 2.39}, "Ru": {"Vzz_1e21_V_per_m2": -0.04}, "Zn": {"Vzz_1e21_V_per_m2": -6.31, "asymmetry": 0.13, "isotope": "67Zn", "quadrupole_coupling_size_MHz": 18.6, "highest_NQR_line_MHz": 5.57}}}, "structure": {"cell": {"a": 5.074, "c": 13.049}, "sites": [["Sc", "6c", 0, 0, 0.3729], ["Ru", "3a", 0, 0, 0], ["Zn", "9d", 0.5, 0, 0.5]], "relaxed_in": "r²SCAN", "starting_structure": "a calculated one from the Alexandria database"}, "ground_state": {"method": "r²SCAN", "program": "dft", "energy_above_hull_meV_per_atom": 6, "magnetic_order": "none"}, "notes_on_the_results": {"notes": ["At Ru and Zn, a coarser mesh of k-points may change the gradient by up to a quarter, or by 0.04 × 10²¹ V/m² where it is small.", "At Ru the asymmetry comes out as 0.00, and 101Ru's coupling and highest NQR line as 0.407 and 0.122 MHz. Only Vzz is given as a value, and it shows only that the gradient is near zero, since in a metal so small a one may be mostly the k-mesh's noise."]}, "run_times": {"this_property": ["r²SCAN single point with electric field gradients (6 atoms, 16×16×16 k-mesh): 15 s on 16 vCPUs (AMD EPYC).", "r²SCAN single point with electric field gradients (6 atoms, 2,000 k-points): 20 s on 4 vCPUs (AMD EPYC).", "Together these used 5.3 vCPU-minutes."]}}